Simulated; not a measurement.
{"fragment": "Ru(CH2CHCHCH2)(PhEt)", "formula": "RuC12H16", "covered_by": "NH*, 12 in the cell, or 7.5 a nm²", "abbreviations": {"PhEt": "ethylbenzene, C8H10"}, "face": "Ru(0001)", "about": "Part of a network of reactions for the thermal atomic layer deposition of Ru on itself. The slab was cut from the crystal at rev-vdW-DF2's lattice (a = 2.711, c = 4.276 Å), and is 6.4 Å thick, with its lowest 50% of atoms held. In rev-vdW-DF2's tests of this slab with Cl, CO and an adatom, a finer k-mesh than the energies' moved an energy of adsorption by up to 0.01 eV (0.5%), a wider cell (where the site was the same) by 0.01 eV (0.6%), and more held layers by 0.07 eV (3.3%), where the percentages are of those energies' mean size.", "method": "Plane-wave PAW DFT in our DFT code. rev-vdW-DF2 made the structures and vibrations, from starts that learned potentials proposed, and r²SCAN+rVV10, optB88-vdW and RPBE are single points on those structures. optB88-vdW is close kin to rev-vdW-DF2, so their agreement shows little. RPBE has no dispersion, so it binds large fragments too weakly, to the slab and to each other. A star marks what is adsorbed. Energies are electronic, with no zero-point energy unless they say so. PET-MAD ran with D3 dispersion. The slab is Ru100, with its lowest 50 atoms held, in a cell of 1.59 nm² by 27.5 Å, with a dipole correction. Its k-mesh is 2×2 shifted for structures and 3×3 shifted for energies, which are extrapolated from a Gaussian smearing of 0.2 eV. Each energy had a search for lower electronic states. rev-vdW-DF2's also tested for a magnet, and the other methods have spin only where it found one. In a bond or a structure the slab's atoms are marked (s) and the layer's (l), and z is from the slab's highest atom under the layer alone. Atoms count as bonded within 1.22 times the sum of their covalent radii plus 0.1 Å, and hollows of different stacking aren't told apart. Wavenumbers are with the slab held still, so by the reduced mass the stretch of a bond to one of its atoms is too low, by up to about half where that atom is much the lighter. The layer is held still too, so the stretch of a heavy atom's bond to one of its light atoms can be several times too low. The layer's copies are spectators, and whatever the equation names is added to them. Every structure has that same count, which stay whole on the slab but are arranged anew, and its energy is taken against the layer alone, as its own search arranged it, which needn't be the lowest way. What is added can squeeze the spectators into the rest of a small cell, which can cost more than on a wide face at this coverage. Only a metal atom that is added, bare or in a complex, may bond to spectators, and not if one of its ligands is their like. Any other bond to one counts as another species, and so as another step. Whether such a layer would form, or last at a process's temperature, isn't tested here.", "the_layer_alone_in_rev-vdW-DF2": {"copies_by_their_bonds": {"N to 3 Ru": 12}}, "known_errors": ["Against 9 binding energies of H, O and small molecules on Ru, Rh and Ir, derived from measurements, the mean absolute error was 0.33 eV (29% of the mean size) in rev-vdW-DF2, 0.49 (43%) in r²SCAN+rVV10, 0.33 (29%) in optB88-vdW and 0.29 (25%) in RPBE. In rev-vdW-DF2, all of them were too strong. RPBE's error is mostly that of NH₃ and two alkanes, which it binds too weakly or not at all. In rev-vdW-DF2, 7 differences between them of over 0.2 eV (0.61 on average) were 25% off, and 100% had the right sign. So rev-vdW-DF2 missed our pass mark (0.2 eV and 25%, with differences under 50% off and 85% right in sign). Trends between faces are barely tested. No measured case had a halogen, a precursor or a large ligand, or was on Mo or a compound.", "In all 26 whole reactions that were checked against tabulated enthalpies (of metal halides, carbonyls and RuO₄), all four methods put the way from the gaseous precursor to the film too far uphill, by a mean 1.6 to 1.9 eV a molecule (47% to 57% of the mean size). Their spread doesn't show this error, and how it's shared among the steps is unknown.", "That check is of clean faces. Among spectators only two values were checked, water's binding among O on Ru and CO's barrier to burning among O on Rh (with 0.44 of a layer, against the measured 0.5), and the mean absolute error was 0.18 eV (20% of the mean size) in rev-vdW-DF2, 0.33 (37%) in r²SCAN+rVV10, 0.18 (21%) in optB88-vdW and 0.27 (30%) in RPBE. These are too few for a pass.", "A lower arrangement may exist. A fragment that is no step's reactant has seldom had such a start.", "Of 161 random states and tops on covered faces, a search twice as long from another seed found one lower by over 0.1 eV for 29 (18%), by 1.12 eV at most, and only a higher one for 25. It found one for 1 of the 2 that had none.", "In 14 random cases with no spin in the narrower cells, VASP's r²SCAN+rVV10 gave the saddles' heights over their two ends within 0.008 eV of this program's on average (1.0% of their mean size), and 0.04 eV at worst."], "search": "The learned potential PET-MAD relaxed 56 starts, and then 32 changes to the lowest. The starts brought the free molecule down onto the layer or into a hole in it, or took its poses from the clean face, so a lower form may lie behind a barrier. One more had DFT's state on the clean face, held while the spectators settled. Some were set aside, as it broke up (1 start). Another learned potential relaxed the lowest again. DFT relaxed 7 of the proposed structures. The given state is from one that was taken from the path of a step.", "reaction": "Ru(CH2CHCHCH2)(PhEt)(g) → Ru(CH2CHCHCH2)(PhEt)*", "its_energy_eV": {"covered": {"rev-vdW-DF2": -1.59, "r²SCAN+rVV10": -2.09, "optB88-vdW": -1.51, "RPBE": 1.97, "range": "4.06 eV, 227% of their mean size (0.58 eV without RPBE)", "signs": "differ, but only by RPBE's"}, "clean": {"rev-vdW-DF2": -3.52, "r²SCAN+rVV10": -4.01, "optB88-vdW": -3.41, "RPBE": -0.74}}, "rise_from_the_clean_face_eV": {"rev-vdW-DF2": 1.93, "r²SCAN+rVV10": 1.92, "optB88-vdW": 1.91, "RPBE": 2.7, "range": "0.79 eV, 37% of their mean size (0.02 eV without RPBE)", "signs": "agree"}, "entrance": "PET-MAD pressed the molecule through the layer onto the slab and lifted it off in several ways, and DFT relaxed only the highest point of the lowest one or two, with the height of its centre held and springs that keep its bonds from stretching far, which can raise it. A point whose layer then moved by over 0.8 Å is passed over, so the easiest way in may be lower. It lay 3.3 Å from the slab, and at -0.40 eV against the free molecule in rev-vdW-DF2. So no clear barrier over the gas was seen, but the potential may hide one further in.", "in_rev-vdW-DF2": {"bonded": "Ru to 3 Ru; H to 1 Ru; C to 1 Ru (×5)", "bonded_on_the_clean_face": "Ru to 3 Ru; C to 1 Ru (×6)", "bonds_to_the_slab_Å": {"Ru1–Ru(s)": [2.51, 2.71, 3.05], "H18–Ru(s)": [2.01], "C19–Ru(s)": [2.42], "C20–Ru(s)": [2.17], "C22–Ru(s)": [2.28], "C24–Ru(s)": [2.22], "C28–Ru(s)": [2.22]}, "own_bonds_Å": {"Ru1–C2": 2.18, "Ru1–C5": 2.17, "C2–C5": 1.43, "Ru1–C7": 2.16, "C5–C7": 1.43, "Ru1–C9": 2.16, "C7–C9": 1.43, "C12–C16": 1.54, "C16–C19": 1.51, "C19–C20": 1.46, "C20–C22": 1.46, "C22–C24": 1.44, "Ru1–C26": 2.24, "C24–C26": 1.49, "C19–C28": 1.43, "C26–C28": 1.49}, "bader_charge_e": -0.52, "bader_charges_e": {"Ru1": 0.48, "C2": -0.12, "C5": -0.1, "C7": -0.1, "C9": -0.11, "C12": 0.03, "C16": 0.03, "C19": -0.09, "C20": -0.11, "C22": -0.12, "C24": -0.1, "C26": -0.09, "C28": -0.1}, "work_function_eV": {"the_layer_alone": 3.21, "with_it": 3.18}, "wavenumbers_cm-1": "53 71 87 106 115 138 140 154 170 181 198 210 247 292 303 317 359 369 377 400 445 459 468 485 525 567 611 629 709 722 740 741 765 790 838 841 865 867 881 885 907 918 924 951 963 1002 1015 1016 1028 1044 1065 1116 1138 1156 1192 1224 1257 1267 1313 1336 1340 1348 1354 1374 1388 1392 1408 1436 1444 1447 1450 2562 2860 2932 2961 2976 2986 2995 3009 3024 3025 3037 3037 3045 3046 3059 3077", "to_the_nearest_spectators_Å": ["H29–H(l) 2.10", "H10–H(l) 2.41", "H25–N(l) 2.48"], "structure_Å": "Ru1 0.00 0.00 2.09; C2 -0.80 1.51 3.44; H3 -0.44 2.54 3.38; H4 -1.90 1.46 3.47; C5 -0.03 0.57 4.18; H6 0.89 0.86 4.70; C7 -0.37 -0.81 4.06; H8 0.29 -1.57 4.49; C9 -1.46 -1.15 3.20; H10 -2.40 -0.59 3.25; H11 -1.61 -2.21 2.95; C12 4.36 -4.35 3.83; H13 5.43 -4.10 3.71; H14 3.94 -3.69 4.60; H15 4.29 -5.39 4.18; C16 3.60 -4.17 2.51; H17 2.58 -4.58 2.61; H18 4.14 -4.86 1.78; C19 3.51 -2.73 2.05; C20 4.73 -1.94 1.98; H21 5.62 -2.33 2.48; C22 4.55 -0.49 1.99; H23 5.43 0.11 2.26; C24 3.27 0.14 2.09; H25 3.28 1.17 2.45; C26 2.09 -0.67 2.53; H27 2.03 -0.58 3.63; C28 2.23 -2.10 2.15; H29 1.43 -2.75 2.52; Ru(s) 1.06 0.04 -0.18; Ru(s) -0.31 -2.16 -0.05; Ru(s) -1.61 0.08 -0.09; Ru(s) 3.76 -4.57 -0.17; Ru(s) 2.42 -2.28 -0.06; Ru(s) 5.09 -2.23 -0.14; Ru(s) 3.76 0.08 -0.08; H(l) -0.36 -3.78 2.17; H(l) -4.35 -1.53 2.22; N(l) 3.75 3.23 1.16"}, "doubts": ["Some of these results are doubtful; see the notes after them."], "notes_on_the_results": {"doubts": ["Ru(CH2CHCHCH2)(PhEt)* has a ring that lies on the surface, and holds its Ru by only one carbon, so it's well on the way to splitting.", "Ru(CH2CHCHCH2)(PhEt)* on the clean face is 0.16 eV higher in rev-vdW-DF2 in the lowest pose found with no bond past the usual limit."]}, "run_times": ["a search for a fragment's layers with the learned potential PET-MAD (162 atoms): 2,599 s on 16 vCPUs (AMD EPYC).", "anneals by molecular dynamics, and relaxations with a learned potential, and not DFT (124 atoms): 93 s on one shared H100.", "relaxations with a learned potential, and not DFT, 2 runs (124 to 153 atoms): 1 to 3 s each on one shared H100.", "rev-vdW-DF2 relaxation of a slab in our DFT code, 11 runs (124 to 153 atoms): 105 to 2,314 s each on 16 vCPUs (AMD EPYC, Intel Xeon).", "rev-vdW-DF2 single point on a slab in our DFT code, with a search for lower electronic states, 5 runs (124 to 153 atoms): 66 to 1,359 s each on 16 vCPUs (AMD EPYC).", "a search for a fragment's poses with the learned potential PET-MAD (129 atoms): 1,349 s on 16 vCPUs (AMD EPYC).", "a search for a fragment's poses among spectators with the learned potential PET-MAD (153 atoms): 1,849 s on 16 vCPUs (AMD EPYC).", "a search for spectators' places around a held fragment with the learned potential PET-MAD (153 atoms): 175 s on 16 vCPUs (Intel Xeon).", "r²SCAN+rVV10 single point on a slab in our DFT code, with a search for lower electronic states, 4 runs (124 to 153 atoms): 358 to 686 s each on 16 vCPUs (AMD EPYC).", "optB88-vdW single point on a slab in our DFT code, with a search for lower electronic states, 4 runs (124 to 153 atoms): 111 to 313 s each on 16 vCPUs (AMD EPYC, Intel Xeon).", "RPBE single point on a slab in our DFT code, with a search for lower electronic states, 4 runs (124 to 153 atoms): 78 to 247 s each on 16 vCPUs (AMD EPYC, Intel Xeon).", "rev-vdW-DF2 force constants of an adsorbate by finite differences in our DFT code, 5 runs (153 atoms): 1,202 to 3,629 s each on 16 vCPUs (AMD EPYC, Intel Xeon).", "rev-vdW-DF2 relaxation with a molecule's height held in our DFT code, with the learned potential PET-MAD choosing the steps, 2 runs (153 atoms): 533 to 1,083 s each on 16 vCPUs (AMD EPYC, Intel Xeon).", "a run of our DFT code that needed more memory, 2 runs (124 to 153 atoms): 304 to 522 s each on 16 vCPUs (AMD EPYC).", "rev-vdW-DF2 single point on a slab in our DFT code, with a search for lower electronic states, 2 runs (124 to 153 atoms): 609 to 1,031 s each on 32 vCPUs (AMD EPYC)."]}